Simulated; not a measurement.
{"formula": "MgCrIn5", "space_group": "P4/mmm", "property": "electric field gradients and quadrupole couplings", "method": {"name": "r²SCAN", "program": "dft", "known_error": "In our tests on 74 crystals, none a known magnet or with a U, 83 quadrupole couplings lay typically 10% from the measured ones, but small ones can be far off, and in four salts with nearly degenerate d orbitals Fe's Mössbauer splittings were mostly 1.6 to 3 times too large."}, "notes": ["The gradients are for atoms at rest. Vzz is the tensor's principal value of largest size. A coupling is the size of eQVzz/h, for the isotope's tabulated quadrupole moment Q (Stone, IAEA, INDC(NDS)-0833, 2021). A site's number counts its element's sites in the structure's order.", "Spin–orbit coupling is left out, which can move the gradients at and beside In. In our tests it moved some heavy elements' by next to nothing, and Bi's in Bi₂Se₃ by over half.", "The gradients are those of the magnetic state, whose order, uneven filling of the orbitals or slight distortion can give a site a gradient or an asymmetry that the structure's symmetry forbids. Where it makes a site's atoms differ, the largest is given. An NQR line leaves out the hyperfine field of that order, which would split it.", "The remaining notes are on the crystal's structure and ground state.", "r²SCAN puts the magnetic metals Cr, Fe and Co too low in energy beside many of their compounds, so one that has been made can seem unstable, most of all where that element is among its competing phases.", "r²SCAN can give a metal moments that are too large, or that the real one lacks, and can choose the wrong order."], "caution": "Some of these results are doubtful; see the notes after them.", "structure": {"cell": {"a": 4.822, "c": 7.162}, "sites": [["Mg", "1a", 0, 0, 0], ["Cr", "1b", 0, 0, 0.5], ["In", "1c", 0.5, 0.5, 0], ["In", "4i", 0, 0.5, 0.2831]], "relaxed_in": "r²SCAN", "starting_structure": "a guess, made by putting other elements into a known structure and scaling its cell"}, "values": {"sites": {"Mg": {"Vzz_1e21_V_per_m2": -0.3, "asymmetry": 0.0, "isotope": "25Mg", "quadrupole_coupling_size_MHz": 1.46, "highest_NQR_line_MHz": 0.439}, "Cr": {"Vzz_1e21_V_per_m2": -0.1, "asymmetry": 0.0, "isotope": "53Cr", "quadrupole_coupling_size_MHz": 0.352, "highest_NQR_line_MHz": 0.176}, "In1": {"Vzz_1e21_V_per_m2": -0.92, "asymmetry": 0.0, "Vzz_axis": "along c", "isotope": "115In", "quadrupole_coupling_size_MHz": 17.1, "highest_NQR_line_MHz": 2.85}, "In2": {"Vzz_1e21_V_per_m2": 11.6, "asymmetry": 0.75, "Vzz_axis": "at right angles to c", "isotope": "115In", "quadrupole_coupling_size_MHz": 216, "highest_NQR_line_MHz": 34.3}}}, "ground_state": {"method": "r²SCAN", "program": "dft", "energy_above_hull_meV_per_atom": 65, "magnetic_order": "ferromagnetic"}, "notes_on_the_results": {"notes": ["At In1, a coarser mesh of k-points changes the gradient by 14%.", "By Löwdin's projections, In1's p orbital along the axis of Vzz holds 0.67 electrons, and the two across it 0.75 each on average; In2's p orbital along the axis of Vzz holds 0.55 electrons, and the two across it 0.79 each on average. These counts move charge from anions to cations, so they compare only between sites with like neighbours, and to about 0.03 electron. In our tests such counts followed large changes of a gradient, but not always those of about 10%.", "At Mg and Cr, a coarser mesh of k-points may change the gradient by up to a quarter, or by 0.04 × 10²¹ V/m² where it is small."]}, "run_times": {"this_property": ["r²SCAN single point with electric field gradients, 2 runs (7 atoms, spin-polarised): 25 s (1,210 k-points) and 42 s (2,304 k-points) on 16 vCPUs (AMD EPYC).", "r²SCAN single point (7 atoms, 512 k-points, spin-polarised): 54 s on 4 vCPUs (AMD EPYC).", "Together these used 21 vCPU-minutes."]}}